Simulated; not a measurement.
{"formula": "Mg2InN", "space_group": "P6_3/mmc", "property": "Bader charges", "method": {"name": "r²SCAN, with Bader's analysis of the density", "program": "our DFT code", "known_error": "In our tests on over 100 crystals, our DFT code's and VASP's mean charges of an element differed by 0.01 e in the median, and by about 0.3 e at most, in perchlorates, where our DFT code's match a calculation with all the electrons."}, "notes": ["A Bader charge is not an oxidation state: in a salt it's usually smaller, and in an alloy it also counts how the atoms share the space.", "Our own script averages the atoms' charges, and gives any maximum of the density on a bond between two like atoms of a non-metal or metalloid to those atoms.", "Electrons between the atoms, as in an electride, count as an atom's unless the density has a maximum there."], "structure": {"cell": {"a": 3.211, "c": 15.21}, "sites": [["Mg", "4f", "1/3", "2/3", 0.5674], ["In", "2c", "1/3", "2/3", 0.25], ["N", "2a", 0, 0, 0]], "relaxed_in": "r²SCAN", "starting_structure": "a calculated one, made by putting other elements into a structure from the Materials Project or the Crystallography Open Database and relaxing it with the learned potential PET-OMat"}, "values": {"mean_charges_e": {"Mg": 1.64, "In": -0.77, "N": -2.52}, "mean_basin_volumes_Å3": {"Mg": 5.9, "In": 34.9, "N": 21.1}}, "ground_state": {"method": "r²SCAN", "program": "our DFT code", "energy_above_hull_meV_per_atom": 52, "magnetic_order": "none"}, "run_times": {"this_property": ["Our DFT code, r²SCAN single point with Bader charges (8 atoms, 900 k-points): 13 s on 4 vCPUs (AMD EPYC)."]}}